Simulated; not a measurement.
{"material": "amorphous La₅₁Nb₄₉ oxide", "nominal_atomic_percent": {"La": 17.06, "Nb": 16.39, "O": 66.56}, "how_its_cells_were_made": "The learned potential PET-MAD-S 1.6 cooled 6 melts of about 102 atoms (starting temperature 3600 to 4300 K) at 80 to 94 K/ps, with its pressure corrected to DFT's, to 45% of their starting temperature, and then to 300 K in a few ps. VASP, in r²SCAN+rVV10 without spin, then relaxed each glass's atoms and volume at 0 K. Springs kept the hot anions from pairing. So fast a quench leaves more disorder than a real glass has, and the composition may really crystallise or unmix.", "cell": "Number 5 of 6. One cell's values scatter about the glass's.", "atoms_in_the_cell": {"La": 18, "Nb": 16, "O": 67}, "structure": {"method": "A learned potential's quench, last relaxed in r²SCAN+rVV10 by our DFT code.", "cubic_cell_side_angstrom": 11.424, "positions_angstrom": {"La": [[6.17, 3.03, 4.15], [10.84, 9.59, 8.93], [9.98, 2.97, 5.58], [1.5, 7.9, 1.66], [2.42, 3.69, 6.17], [9.51, 6.56, 6.89], [2.95, 10.1, 10.3], [7.1, 8.16, 9.46], [1.89, 7.74, 6.31], [4.73, 1.8, 8.63], [1.17, 1.55, 2.97], [9.65, 5.18, 11.37], [6.62, 8.5, 4.81], [1.19, 2.15, 10.1], [7.37, 0.35, 0.38], [10.58, 9.27, 4.43], [7.75, 11.41, 7.13], [5.35, 7.59, 1.34]], "Nb": [[4.12, 2.07, 0.8], [0.52, 5.49, 3.91], [11.01, 10.69, 1.06], [8.77, 8.67, 0.98], [8.42, 5.83, 3.19], [0.91, 6.2, 9.35], [2.31, 4.97, 0.44], [4.83, 9.68, 7.68], [4.22, 0.46, 5.29], [4.25, 10.66, 2.46], [8.56, 0.53, 3.66], [6.95, 4.47, 7.67], [1.49, 0.6, 6.98], [4.25, 6.09, 4.25], [5.95, 4.4, 10.66], [8.93, 2.54, 8.97]], "O": [[5.32, 4.35, 8.9], [8.9, 4.13, 7.43], [0.92, 9.83, 0.04], [5.79, 2.36, 10.97], [11.35, 1.06, 0.77], [7.85, 7.73, 2.31], [4.92, 9.06, 9.59], [4.09, 4.22, 4.48], [10.26, 5.69, 2.67], [4.34, 7.35, 5.59], [6.23, 8.52, 7.24], [7.62, 1.57, 2.45], [9.66, 10.15, 11.12], [1.83, 4.5, 10.03], [3.29, 10.45, 4.07], [10.54, 8.59, 1.75], [4.91, 2.03, 6.08], [7.05, 2.49, 7.99], [0.73, 3.57, 4.14], [8.37, 10.33, 4.84], [3.3, 1.05, 10.49], [2.18, 2.97, 0.87], [3.03, 0.79, 1.94], [8.29, 4.34, 4.26], [6.24, 4.71, 6.06], [10.52, 6.11, 9.09], [4.19, 4.18, 0.07], [1.54, 5.36, 2.19], [8.67, 7.24, 4.72], [9.59, 1.48, 7.57], [5.68, 9.47, 2.86], [7.08, 9.34, 0.24], [8.95, 7.4, 11.04], [1.01, 0.01, 8.8], [5.17, 0.27, 0.99], [3.55, 7.07, 2.84], [10.84, 5.31, 5.45], [2.44, 1.33, 5.19], [8.36, 1.05, 9.86], [5.5, 10.5, 5.91], [10.38, 3.2, 10.01], [5.85, 11.16, 8.5], [0.61, 10.69, 6.07], [7.8, 4.04, 10.09], [2.53, 2.35, 8.09], [11.04, 8.26, 6.71], [3.1, 9.02, 7.76], [1.25, 8.02, 9.4], [6.13, 6.22, 10.96], [4.92, 2.89, 2.17], [5.23, 0.7, 3.74], [8.74, 9.47, 8.22], [0.49, 2.15, 6.65], [0.43, 10.59, 2.77], [1.64, 5.76, 7.66], [7.92, 1.55, 5.17], [6.04, 6.26, 3.55], [2.17, 5.78, 4.93], [7.86, 5.11, 1.56], [3.52, 9.38, 1.18], [9.01, 10.67, 2.12], [10.26, 1.2, 3.86], [7.48, 6.21, 8.17], [3.46, 11.41, 7.21], [3.18, 6.6, 0.29], [0.64, 7.54, 3.92], [0.56, 6.06, 11.41]]}}, "density": {"method": "The volume that VASP's r²SCAN+rVV10 gave after the learned potential's quench.", "known_error": "It was 4% from the measured density (root mean square) in 45 oxide glasses and dense films.", "g_per_cm3": 5.63}, "thermal_conductivity": {"method": "Calculated by the harmonic theory of Allen and Feldman, in r²SCAN+rVV10 without spin, by our plane-wave PAW DFT code. That relaxed the cell's atoms again at its volume, to 0.003 eV/Å, and found its force constants by perturbation theory, at 500 eV and Γ. They were interpolated to 4×4×4 wavevectors, with the long-ranged forces of the Born charges. A mode's diffusivity sums its couplings to the others by the heat flux, and we gave that sum's delta function a Gaussian's standard deviation of 0.96 meV, which is four spacings of the lower half of the modes. The modes have Bose–Einstein statistics, and the structure is frozen at every temperature. Anharmonicity, the long free paths of sound waves, any electrons' heat and a film's interfaces are left out.", "known_error": "It usually reads low, and it failed its check on films. For about 55 bulk oxide glasses at room temperature, it gave a median 0.8 of the measured value, and 0.65 to 1.1 for eight in ten. About a quarter of those were measured as diffusivities, which we multiplied by our own heat capacities. For 19 oxide and nitride films the median was 0.8 too, but that range was 0.5 to 1.6, and it predicted the changes between one laboratory's films no better than assuming none. In–Zn and In–Ga–Zn oxides read 0.45 to 0.75, and no oxide of Hf or Zr could be checked. Other temperatures are nearly unchecked, and the cold values can be much lower still, as Si₃N₄'s was at 100 K.", "cautions": ["Some of these results are doubtful; see the notes after them."], "at_300_k_w_per_m_k": 0.736, "along_x_y_and_z_at_300_k_w_per_m_k": [0.758, 0.688, 0.761], "by_temperature_w_per_m_k": {"100 K": 0.401, "150 K": 0.53, "200 K": 0.623, "250 K": 0.689, "300 K": 0.736, "400 K": 0.795, "500 K": 0.828, "600 K": 0.848}, "notes_on_the_results": {"cautions": ["In this cell, some interpolated modes away from Γ are imaginary, and are left out."]}}, "dielectric_response": {"method": "Perturbation theory in r²SCAN+rVV10 by our DFT code, on a shifted 2×2×2 mesh, with the ions' part from the harmonic modes at Γ. One soft mode can dominate that part in a cell.", "known_error": "These weren't themselves checked against measurements. In 356 oxide cells both constants were a median 2% above those of a method in VASP, whose static constant erred by about 25% against measured oxides. That one was 1.6 to 1.8 times too high for five of nine films with much La or Zr, and only 0.4 to 0.6 of the four highest measured constants, those of Nb₂O₅, SrTa₂O₆, LaLuO₃ and a bismuth borate.", "electronic_dielectric_constant": 4.4, "static_dielectric_constant": 25.9, "mean_born_charges_e": {"La": 4.37, "Nb": 5.56, "O": -2.5}}, "run_times": ["r²SCAN+rVV10 relaxation, perturbation theory with a field and Allen–Feldman sums in our DFT code (101 atoms): 720 s on 16 vCPUs (AMD EPYC)."]}